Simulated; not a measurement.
{"formula": "AgAlTeS", "space_group": "I2_12_12_1", "property": "surface energy and band edges", "of": {"face": "(0 1 1)", "terminations": ["Ag, with Te at 0.51 Å beneath it as cut", "S, with Al at 0.45 Å beneath it as cut"]}, "method": {"name": "r²SCAN+rVV10 on a slab, with HSE06 for the band edges that are marked so", "program": "dft", "known_error": "In our tests on ten faces, ionisation energies were on average 0.4 eV off in HSE06 and 0.8 in r²SCAN, and up to 1.1 and 1.7 too low (MgO), and seven faces' affinities 0.3 and 0.4 eV off on average, and up to 0.9 and 1.2; the surface energy is untested."}, "notes": ["The cut breaks 5.4 Ag–S (2.61 Å), 2.7 Ag–Te (2.78 Å) and 2.7 Al–Te (2.59 Å) bonds per nm², for the two new faces together.", "The slab's two sides differ, so its energy and stress are their means, and any pair of numbers is in the order of the terminations.", "The slab is bare and stoichiometric. A learned potential (PET-OMat) chose its cut and starting positions, from which r²SCAN+rVV10 relaxed it, with its middle held. A reconstruction may have been missed.", "The values leave out spin–orbit coupling.", "The remaining notes are on the crystal's structure and ground state.", "r²SCAN+rVV10 puts Cu's and Ag's filled d levels too high, so such a compound's gap is typically 0.6 to 1.1 eV too narrow, and can close."], "caution": "Some of these results are doubtful; see the notes after them.", "structure": {"cell": {"a": 5.844, "b": 6.264, "c": 11.018}, "sites": [["Ag", "4c", 0, 0.25, 0.0933], ["Al", "4c", 0, 0.25, 0.6125], ["Te", "4a", 0.2596, 0, 0.25], ["S", "4b", 0.25, 0.5547, 0]], "relaxed_in": "r²SCAN+rVV10", "starting_structure": "a calculated one from the Open Quantum Materials Database", "slab": {"atoms": 32, "thickness_A": 21.8, "surface_cell": {"a": 5.84, "b": 6.98, "gamma": 65.2}}}, "values": {"mean_surface_energy_J_per_m2": 0.43, "ionisation_energy_eV": [5.44, 5.81], "electron_affinity_eV": [4.0, 4.37], "ionisation_energy_hse06_eV": [5.73, 6.12], "electron_affinity_hse06_eV": [3.82, 4.21], "mean_tensile_surface_stress_averaged_over_directions_N_per_m": 0.2, "outer_atoms_move_out_from_slab_middle_A": [{"Ag": -0.86}, {"S": -0.23}]}, "ground_state": {"method": "r²SCAN+rVV10", "program": "dft", "energy_above_hull_meV_per_atom": 66, "magnetic_order": "none"}, "notes_on_the_results": {"notes": ["Relaxing moves Ag atoms by up to 1.4 Å, so the values are of a face that has rearranged, and may no longer end as it was cut."]}, "run_times": {"this_property": ["The learned potential PET-OMat, first guess at the structure, which DFT may not use (8 atoms): 9 s on 4 vCPUs (AMD EPYC).", "The learned potential PET-OMat, screening and relaxations of candidate slabs, 3 runs (at most 128 atoms): from 81 s (1 face) to 4.5 min (14 faces) on 16 vCPUs, summing to 8.1 min.", "r²SCAN+rVV10 single point, 9 runs (cell with vacuum): from 13 s (24 atoms, 12 k-points) to 24 s (32 atoms, 12 k-points) on 16 vCPUs (AMD EPYC), summing to 2.8 min.", "r²SCAN+rVV10 single point, 6 runs: from 11 s (8 atoms, 54 k-points) to 25 s (24 atoms, 6 k-points, cell with vacuum) on 4 vCPUs (AMD EPYC), summing to 1.8 min.", "r²SCAN+rVV10 relaxation in a fixed cell, 6 runs (9 k-points, cell with vacuum): from 25 s (24 atoms, 7 steps) to 42 s (40 atoms, 6 steps) on 16 vCPUs (AMD EPYC), summing to 3.3 min.", "r²SCAN+rVV10 single point with band energies, 3 runs (cell with vacuum): from 30 s (32 atoms, 12 k-points, bands at 20 k-points) to 63 s (32 atoms, 12 k-points, bands at 29 k-points) on 16 vCPUs (AMD EPYC), summing to 2.4 min.", "r²SCAN+rVV10 single point with band energies, 2 runs (8 atoms, bands at 1 k-point): 9 s (32 k-points) and 11 s (75 k-points) on 4 vCPUs (AMD EPYC).", "HSE06 single point with band energies (8 atoms, 75 k-points, bands at 4 k-points): 23 s on 16 vCPUs (AMD EPYC).", "HSE06 single point, 3 runs (24 atoms, cell with vacuum): from 23 s (4 k-points) to 39 s (6 k-points) on 16 vCPUs (AMD EPYC), summing to 88 s.", "Together these used 5.1 vCPU-hours.", "These runs were for 3 cuts of its faces together."]}}